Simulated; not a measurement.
{"formula": "Al0.633V0.367Sb", "space_group": "F-43m", "property": "random alloy", "of": {"alloy": "Al1-xVxSb", "x": 0.367}, "method": {"name": "r²SCAN+rVV10 on a special quasirandom cell of 60 atoms, at 0 K and without the entropy of mixing; the gap is HSE06's without spin–orbit coupling, from that cell's highest filled level to its lowest empty one", "program": "The DFT code, and icet 4.0 for the arrangement", "known_error": "In our tests on 44 magnetic insulators of 3d metals, HSE06 missed the measured gap, mostly an edge of absorption, by 0.7 eV on average, and was usually too wide."}, "notes": ["The gap is that of one small arrangement, whose outermost levels may lie on a few atoms, so it can differ in a larger cell.", "The cell's spins were started in the ferromagnetic order that was found for VSb. No other start was tried, so a lower state may exist, and a real alloy's spins may be disordered. The mixing energy is taken from each end member's own lowest state, which for AlSb has no moments.", "Without a U, r²SCAN's gap in a compound with moments on an open d shell can be several times too narrow, or missing.", "HSE06 can hold up the moments of an open d shell, and open a false gap in a compound that is really a metal, or make a real gap far too wide.", "r²SCAN+rVV10 can choose the wrong magnetic order for an end member, or give one to a crystal that really has none.", "Spin–orbit coupling is left out, which may narrow the gap.", "The distances are means over each shared site's 4 nearest atoms.", "Our list of phases has no other structure of this formula, so none was compared."], "values": {"band_gap_eV": 0.97, "mixing_energy_meV_per_atom": 11.8, "interaction_parameter_eV_per_shared_site": 0.102, "formation_energy_eV_per_atom": 0.012, "net_spin_moment_μB_per_atom": 0.37, "mean_sizes_of_spin_moments_in_atomic_spheres_μB": {"V": 2.08, "Sb": 0.07}, "density_g_per_cm3": 4.43, "volume_Å3_per_atom": 29.51, "volume_above_vegards_law_percent": 0.8, "mean_nearest_neighbour_distances_Å": {"Al–Sb": 2.67, "V–Sb": 2.68}}, "structure": {"cell": {"a": 6.181}, "sites": [[{"Al": 0.633, "V": 0.367}, "4a", 0, 0, 0], ["Sb", "4c", 0.25, 0.25, 0.25]], "relaxed_in": "r²SCAN+rVV10", "starting_structure": "one between the relaxed AlSb and VSb, both begun in the structure of AlSb, which is a measured one from the Crystallography Open Database"}, "ground_state": {"method": "r²SCAN+rVV10", "program": "dft", "energy_above_hull_meV_per_atom": 263}, "notes_on_the_results": {"notes": ["Among measured and predicted phases the hull is of AlSb (F-43m) and VSb (Cmcm), and lies 251 meV per atom below the end members in this structure, from which the mixing energy is taken.", "The structure is the supercell's average, in AlSb's symmetry, and the atoms lie up to 0.06 Å from its sites. A learned potential took the relaxation's first steps, and DFT finished it.", "The formation energy is relative to fcc Al, bcc V and rhombohedral Sb."]}, "run_times": {"this_property": ["r²SCAN+rVV10 single point, 16 runs: from 2 s (2 atoms, 1,024 k-points, light settings) to 1.9 min (8 atoms, 196 k-points, spin-polarised) on 4 vCPUs, summing to 6.7 min.", "r²SCAN+rVV10 single point (8 atoms, 256 k-points, spin-polarised, light settings): 16 s on 16 vCPUs (Intel Xeon).", "r²SCAN+rVV10 single point (60 atoms, 4×4×4 k-mesh, spin-polarised): 31 min on 32 vCPUs (AMD EPYC).", "r²SCAN+rVV10 relaxation, 6 runs: from 6 s (2 atoms, 6×6×6 k-mesh, 4 steps) to 94 s (4 atoms, 196 k-points, spin-polarised, 6 steps) on 4 vCPUs, summing to 3.2 min.", "r²SCAN+rVV10 relaxation, 3 runs (spin-polarised): from 26 s (2 atoms, 15×15×15 k-mesh, 3 steps) to 59 min (60 atoms, 3×3×3 k-mesh, 4 steps) on 16 vCPUs (Intel Xeon), summing to 62 min.", "r²SCAN+rVV10 single point with band energies, 5 runs (2 atoms): from 2 s (6×6×6 k-mesh, bands at 46 k-points) to 55 s (15×15×15 k-mesh, bands at 132 k-points, spin-polarised) on 4 vCPUs (Intel Xeon), summing to 2.4 min.", "r²SCAN+rVV10 single point with band energies, 3 runs (60 atoms, 4×4×4 k-mesh, spin-polarised): from 26 min (bands at 17 k-points) to 53 min (bands at 68 k-points) on 32 vCPUs (AMD EPYC), summing to 1.9 h.", "r²SCAN+rVV10+SOC single point with band energies, 2 runs (2 atoms, 5×5×5 k-mesh): 12 s (with a search for the band edges) and 14 s (bands at 9 k-points) on 4 vCPUs (Intel Xeon).", "The learned potential PET-OMat, first guess at the structure, which DFT may not use (2 atoms): 10 s on 4 vCPUs (AMD EPYC).", "The learned potential PET-OMat, relaxations of the shaken end members, with the choice of their supercell (60 atoms): 1.7 min on 4 vCPUs (AMD EPYC).", "icet and the learned potential PET-OMat, search for a special quasirandom structure, and its relaxation to start DFT from (60 atoms): 45 s on 4 vCPUs (AMD EPYC).", "HSE06 single point with band energies (60 atoms, 8 k-points, bands at 3 k-points, spin-polarised): 2.5 h on 32 vCPUs (AMD EPYC).", "HSE06 single point, with its SCF unconverged, 2 runs (60 atoms, 8 k-points, spin-polarised): 20 to 48 min each on 32 vCPUs (AMD EPYC).", "Together these used 213 vCPU-hours.", "Of these, the runs added for a random alloy's supercell used 213 vCPU-hours.", "Its runs, timed or not, include those on its pure end members."]}}